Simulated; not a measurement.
{"formula": "CuInBr4", "space_group": "P-42c", "property": "refractive index and optical absorption", "method": {"name": "r²SCAN+rVV10 by independent particles, moved to HSE06's gap, without excitons, local fields, phonons or spin–orbit coupling", "program": "dft", "known_error": "In our tests on 54 crystals with direct gaps over 1.2 eV, it missed the refractive index measured below the gap by 3% on average, while Abbe numbers were about a quarter too high, and absorption near the edge was often only half the measured."}, "notes": ["The onsets share the error of HSE06's gap. In our tests on 80 compounds of Cu or Ag, HSE06 missed the measured gap by 0.35 eV on average, and was usually too narrow.", "The remaining notes are on the crystal's structure and ground state.", "r²SCAN binds monovalent Cu in halides too weakly against divalent Cu and the metal, by 0.3 to 0.5 eV for each Cu atom in our tests against measurement. So it makes the real CuCl, CuBr and CuI unstable, and halides with less Cu too stable.", "r²SCAN+rVV10 puts Cu's and Ag's filled d levels too high, so such a compound's gap is typically 1 to 2 eV too narrow, and can close."], "structure": {"cell": {"a": 5.632, "c": 11.194}, "sites": [["Cu", "2e", 0, 0, 0], ["In", "2b", 0.5, 0, 0.25], ["Br", "8n", 0.2654, 0.2433, 0.62]], "relaxed_in": "r²SCAN+rVV10", "starting_structure": "a calculated one, made by putting other elements into a structure from the Materials Project or the Crystallography Open Database and relaxing it with the learned potential PET-OMat"}, "values": {"refractive_index_at_long_wavelengths": 1.98, "electronic_permittivity": 3.93, "refractive_index_at_589_nm": 2.08, "refractive_index_at_589_nm_by_polarisation": {"across c": 2.06, "along c": 2.11}, "birefringence_at_long_wavelengths": 0.033, "birefringence_at_589_nm": 0.056, "abbe_number": null, "onset_of_direct_absorption_at_1_per_μm_eV": 2.62, "onset_above_band_gap_eV": 0.05, "onset_of_direct_absorption_at_10_per_μm_eV": 3.34, "direct_absorption_at_589_nm_per_μm": 0, "efficiency_of_an_ideal_solar_cell_0.5_μm_thick_by_direct_absorption_percent": 10.1}, "ground_state": {"method": "r²SCAN+rVV10", "program": "dft", "energy_above_hull_meV_per_atom": 44, "magnetic_order": "none"}, "notes_on_the_results": {"notes": ["Every transition is moved up by 1.21 eV, which makes the least direct gap 2.57 eV, as in HSE06. That is also its band gap.", "The transition across r²SCAN+rVV10's least direct gap, at Γ, is weak: its Kane energy 2|p|²/m is 0.48 eV, as a mean over polarisations (0.00 across c and 1.4 along c). The first transition at that point whose mean Kane energy is 1 eV or more lies 2.12 eV higher.", "The polarisations' onsets lie close together: their spread, from where one reaches 1 per μm to where all do, is 0.05 eV.", "Up to 10 eV, the mean ε₂, smoothed by 0.1 eV, has peaks of 1.8 at 3.5 eV, 4.3 at 5.8 eV, 3.3 at 6.7 eV and 6.6 at 9.1 eV.", "The mean index rises by 0.1341 from 656 to 486 nm, for an Abbe number of 8.0, which doesn't count, since the crystal absorbs at or near those wavelengths.", "Sunlight (AM1.5G) offers 5.4 mA/cm² above the band gap of 2.57 eV, of which a film 500 nm thick on a mirror, with no reflection at its front, absorbs 4.8. With only the radiative loss of a perfect absorber with that gap, a film's efficiency would be 10.1%."]}, "run_times": {"this_property": ["HSE06 single point with band energies (12 atoms, 75 k-points, bands at 5 k-points): 58 s on 16 vCPUs (Intel Xeon).", "r²SCAN+rVV10 single point with independent-particle optics (12 atoms, 75 k-points, 123 bands, k·p interpolation between the k-points): 77 s on 4 vCPUs (Intel Xeon).", "r²SCAN+rVV10 single point with independent-particle optics (12 atoms, 75 k-points, 1 k-point for the optics, 20 empty bands): 42 s on 4 vCPUs (Intel Xeon).", "Together these used 23 vCPU-minutes."]}}